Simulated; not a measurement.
{"formula": "BaCuO2", "space_group": "P3_121", "property": "magnetic moments under pressure", "method": {"name": "r²SCAN, from cells of slightly less and more volume with the shape and atoms relaxed, at 0 K", "program": "dft", "known_error": "In our tests of r²SCAN on three strongly magnetic metals, the net moment's fall with pressure was within 12% of the measured one in two of them, but three times too small in YFe₂, and in 29 crystals whose d ln m/d ln V was 1 or more, another meta-GGA found no magnetic order in half, and typically differed by a factor of two in the rest."}, "notes": ["The remaining notes are on the crystal's structure and ground state.", "Without a U, r²SCAN can turn an insulating oxide or halide with moments into a metal.", "r²SCAN can give a metal moments that are too large, or that the real one lacks, and can choose the wrong order."], "caution": "The crystal's structure or ground state is in some doubt; see the notes after the results.", "structure": {"cell": {"a": 5.748, "c": 6.871}, "sites": [["Ba", "3a", 0.3487, 0, "1/3"], ["Cu", "3b", 0.3958, 0, "5/6"], ["O", "6c", 0.1419, 0.6925, 0.9633]], "relaxed_in": "r²SCAN", "starting_structure": "a calculated one from the Alexandria database"}, "values": {"log_moment_slope_with_log_volume": 0.12, "hydrostatic_bulk_modulus_GPa": 87.9}, "measured": ["Measured on BaCuO2 (Im-3m): bulk modulus 114 GPa."], "ground_state": {"method": "r²SCAN", "program": "dft", "energy_above_hull_meV_per_atom": 91, "magnetic_order": "ferromagnetic", "kind_of_order_is_decided_in_this_method": false}, "notes_on_the_results": {"notes": ["With 2% less and more volume (steps of 0.02 in ln V), and the shape and atoms relaxed, in the same magnetic order, the pressure changes by +1.84 and −1.68 GPa, which is a bulk modulus of 87.9 GPa. Each 1% of volume changes a by 0.34% and c by 0.32%.", "The integral of the spin density's size, which is 0.27 μB per atom, changes by −0.24% when squeezed and by +0.25% when stretched, so d ln m/d ln V is 0.12. The net moment doesn't change.", "The remaining notes are on the crystal's structure and ground state.", "The crystal lies 91 meV per atom above another structure of this formula, one from the Materials Project in space group Cmcm.", "The magnetic order is undecided, since the lowest states are too close to rank with confidence.", "The gap depends on the order: in r²SCAN and on the same k-points, another state, with opposed spins and no net moment, has a gap of 0.25 eV."]}, "run_times": {"this_property": ["r²SCAN relaxation in a fixed cell, 5 runs (12 atoms, 525 k-points, spin-polarised): from 25 s (1 step) to 75 s (3 steps) on 16 vCPUs, summing to 3.8 min."]}}